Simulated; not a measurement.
{"formula": "La3Rh2Zn2Si4", "space_group": "Immm", "property": "magnetic ground state among collinear orders", "method": {"name": "r²SCAN", "program": "dft", "known_error": "On metals with no moment on V to Ni or in an f shell in our tests, it told rightly whether a magnet has a net moment or is an antiferromagnet in 4 of 7, gave moments to 7 of 18 that have no magnetic order, and made weak magnets' moments several times too large. Its competing phases and elements may have used any of our builds. Put on one zero, their energies agreed within 0.13 meV per atom in nine of ten, but about one magnetic run in fifty ended in another state."}, "notes": ["The moments are spins alone, and a site's is that within a sphere whose radius is about 0.4 of its atom's shortest bond.", "A label such as La2 counts that element's sites, in the structure's order.", "The polarisation is averaged over about 0.1 eV.", "This is the lowest state found from seven collinear starts."], "caution": "Some of these results are doubtful; see the notes after them.", "values": {"magnetic_order": "ferromagnetic", "kind_of_order_is_decided_in_this_method": false, "net_moment_μB_per_formula_unit": 0.44, "magnetisation_T": 0.023, "site_moments_μB": {"La2": 0.04}, "spin_polarisation_at_fermi_level_percent": 5}, "structure": {"cell": {"a": 4.154, "b": 4.255, "c": 24.821}, "sites": [["La", "2a", 0, 0, 0], ["La", "4j", 0.5, 0, 0.1484], ["Rh", "4i", 0, 0, 0.2497], ["Zn", "4j", 0.5, 0, 0.4023], ["Si", "4i", 0, 0, 0.4518], ["Si", "4j", 0.5, 0, 0.2999]], "relaxed_in": "r²SCAN", "starting_structure": "a calculated one from the Open Quantum Materials Database"}, "ground_state": {"method": "r²SCAN", "program": "dft", "energy_above_hull_meV_per_atom": 22}, "notes_on_the_results": {"notes": ["Its moments are too faint for the states to be ranked, so the kind of order isn't decided.", "DFT often gives a metal weak moments that the real one lacks, so this one's may not be real."]}}